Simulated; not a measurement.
{"formula": "CrAl6", "space_group": "Cmcm", "property": "Bader charges", "method": {"name": "r²SCAN, with Bader's analysis of the density", "program": "our DFT code", "known_error": "In our tests on over 100 crystals, our DFT code's and VASP's mean charges of an element differed by 0.01 e in the median, and by about 0.3 e at most, in perchlorates, where our DFT code's match a calculation with all the electrons."}, "notes": ["Sites are numbered by element in the order of the structure's list, and are given only where an element's atoms differ by 0.05 e or more.", "A Bader charge is not an oxidation state: in a salt it's usually smaller, and in an alloy it also counts how the atoms share the space.", "Our own script averages the atoms' charges, and gives any maximum of the density on a bond between two like atoms of a non-metal or metalloid to those atoms.", "Electrons between the atoms, as in an electride, count as an atom's unless the density has a maximum there.", "The remaining notes are on the crystal's structure and ground state.", "r²SCAN puts the magnetic metals Cr, Fe and Co too low in energy beside many of their compounds, so one that has been made can seem unstable, most of all where that element is among its competing phases.", "r²SCAN can give a metal moments that are too large, or that the real one lacks, and can choose the wrong order."], "caution": "The crystal's structure or ground state is in some doubt; see the notes after the results.", "values": {"mean_charges_e": {"Cr": -2.25, "Al": 0.38}, "charges_of_unlike_sites_e": {"Al1": 0.42, "Al2": 0.16, "Al3": 0.55}, "mean_basin_volumes_Å3": {"Cr": 22.7, "Al": 14.5}}, "structure": {"cell": {"a": 7.583, "b": 6.488, "c": 8.941}, "sites": [["Cr", "4c", 0, 0.0404, 0.25], ["Al", "8e", 0.1733, 0, 0], ["Al", "8f", 0, 0.363, 0.1012], ["Al", "8g", 0.1852, 0.712, 0.25]], "relaxed_in": "r²SCAN", "starting_structure": "a calculated one, made by putting other elements into a structure from the Materials Project or the Crystallography Open Database and relaxing it with the learned potential PET-OMat"}, "ground_state": {"method": "r²SCAN", "program": "our DFT code", "energy_above_hull_meV_per_atom": 80, "magnetic_order": "antiferromagnetic"}, "notes_on_the_results": {"notes": ["The remaining notes are on the crystal's structure and ground state.", "Against the structure on which the magnetic orders were first compared, the lowest one's relaxation strains the crystal by up to 1.2%."]}, "run_times": {"this_property": ["Our DFT code, r²SCAN single point with Bader charges (28 atoms, 200 k-points, spin-polarised): 2.1 min on 16 vCPUs (Intel Xeon)."]}}